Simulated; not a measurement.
{"formula": "RhP2", "space_group": "P2_1/c", "property": "infrared spectrum", "method": {"name": "r²SCAN, from the harmonic vibrations at Γ and the Born charges", "program": "dft", "known_error": "In our tests of r²SCAN on 200 measured infrared and Raman lines of 41 crystals, half of the frequencies were within 1.6% and nine in ten within 7%, soft ones worst, but no intensity was compared with a measurement."}, "notes": ["By symmetry, the optical modes are 9Ag + 9Bg, seen in Raman spectra alone; and 8Au + 7Bu, seen in infrared spectra alone.", "The lines are at their harmonic, transverse frequencies. Stability away from Γ wasn't calculated. Intensities are areas, averaged over directions and for a mole of the formula as it's written. A relative one has the largest as 100, and is null where symmetry forbids the line. Brackets give the direction of the field that is absorbed. Only the main shares of the kinetic energy are given. A line with no motion named may still stretch bonds."], "caution": "The crystal's structure or ground state is in some doubt; see the notes after the results.", "values": {"infrared_active_lines": 15, "strongest_line_cm-1": 317, "its_intensity_km_per_mol": 674, "total_intensity_km_per_mol": 1666, "highest_polar_longitudinal_frequency_cm-1": 462, "lines": [{"frequency_cm-1": 151, "symmetry": "Bg", "relative_intensity": null, "raman_active": true, "kinetic_energy": "Rh 64%, P 36%"}, {"frequency_cm-1": 156, "symmetry": "Ag", "relative_intensity": null, "raman_active": true, "kinetic_energy": "Rh 63%, P 37%"}, {"frequency_cm-1": 176, "symmetry": "Au (∥ b)", "relative_intensity": 0, "raman_active": false, "kinetic_energy": "Rh 85%"}, {"frequency_cm-1": 177, "symmetry": "Bg", "relative_intensity": null, "raman_active": true, "kinetic_energy": "Rh 75%, P 25%"}, {"frequency_cm-1": 181, "symmetry": "Ag", "relative_intensity": null, "raman_active": true, "kinetic_energy": "Rh 76%, P 24%"}, {"frequency_cm-1": 190, "symmetry": "Au (∥ b)", "relative_intensity": 3, "raman_active": false, "kinetic_energy": "Rh 78%, P 22%"}, {"frequency_cm-1": 221, "symmetry": "Bu (⊥ b)", "relative_intensity": 0, "raman_active": false, "kinetic_energy": "Rh 99%"}, {"frequency_cm-1": 246, "symmetry": "Ag", "relative_intensity": null, "raman_active": true, "kinetic_energy": "Rh 89%"}, {"frequency_cm-1": 254, "symmetry": "Bg", "relative_intensity": null, "raman_active": true, "kinetic_energy": "Rh 93%"}, {"frequency_cm-1": 276, "symmetry": "Au (∥ b)", "relative_intensity": 8, "raman_active": false, "kinetic_energy": "P 84%, Rh 16%"}, {"frequency_cm-1": 282, "symmetry": "Ag", "relative_intensity": null, "raman_active": true, "kinetic_energy": "P 81%, Rh 19%"}, {"frequency_cm-1": 283, "symmetry": "Bg", "relative_intensity": null, "raman_active": true, "kinetic_energy": "P 71%, Rh 29%"}, {"frequency_cm-1": 292, "symmetry": "Au (∥ b)", "relative_intensity": 9, "raman_active": false, "kinetic_energy": "P 78%, Rh 22%"}, {"frequency_cm-1": 293, "symmetry": "Ag", "relative_intensity": null, "raman_active": true, "kinetic_energy": "P 84%, Rh 16%"}, {"frequency_cm-1": 302, "symmetry": "Bu (⊥ b)", "relative_intensity": 46, "raman_active": false, "kinetic_energy": "P 79%, Rh 21%"}, {"frequency_cm-1": 308, "symmetry": "Bg", "relative_intensity": null, "raman_active": true, "kinetic_energy": "P 93%"}, {"frequency_cm-1": 317, "symmetry": "Bu (⊥ b)", "relative_intensity": 100, "raman_active": false, "kinetic_energy": "P 64%, Rh 36%", "motion": "stretches Rh–P"}, {"frequency_cm-1": 335, "symmetry": "Bu (⊥ b)", "relative_intensity": 9, "raman_active": false, "kinetic_energy": "P 89%", "motion": "stretches Rh–P"}, {"frequency_cm-1": 336, "symmetry": "Bg", "relative_intensity": null, "raman_active": true, "kinetic_energy": "P 83%, Rh 17%", "motion": "stretches Rh–P"}, {"frequency_cm-1": 337, "symmetry": "Au (∥ b)", "relative_intensity": 25, "raman_active": false, "kinetic_energy": "P 82%, Rh 18%", "motion": "stretches Rh–P"}, {"frequency_cm-1": 339, "symmetry": "Ag", "relative_intensity": null, "raman_active": true, "kinetic_energy": "P 88%", "motion": "stretches Rh–P"}, {"frequency_cm-1": 348, "symmetry": "Ag", "relative_intensity": null, "raman_active": true, "kinetic_energy": "P 79%, Rh 21%", "motion": "stretches Rh–P"}, {"frequency_cm-1": 351, "symmetry": "Bg", "relative_intensity": null, "raman_active": true, "kinetic_energy": "P 87%", "motion": "stretches Rh–P"}, {"frequency_cm-1": 360, "symmetry": "Bu (⊥ b)", "relative_intensity": 9, "raman_active": false, "kinetic_energy": "P 96%", "motion": "stretches Rh–P"}, {"frequency_cm-1": 364, "symmetry": "Au (∥ b)", "relative_intensity": 11, "raman_active": false, "kinetic_energy": "P 87%", "motion": "stretches Rh–P"}, {"frequency_cm-1": 410, "symmetry": "Ag", "relative_intensity": null, "raman_active": true, "kinetic_energy": "P 97%", "motion": "stretches Rh–P"}, {"frequency_cm-1": 434, "symmetry": "Au (∥ b)", "relative_intensity": 6, "raman_active": false, "kinetic_energy": "P 96%", "motion": "stretches Rh–P"}, {"frequency_cm-1": 435, "symmetry": "Bu (⊥ b)", "relative_intensity": 11, "raman_active": false, "kinetic_energy": "P 95%", "motion": "stretches Rh–P"}, {"frequency_cm-1": 454, "symmetry": "Ag", "relative_intensity": null, "raman_active": true, "kinetic_energy": "P 100%", "motion": "stretches P–P"}, {"frequency_cm-1": 456, "symmetry": "Bu (⊥ b)", "relative_intensity": 8, "raman_active": false, "kinetic_energy": "P 99%", "motion": "stretches P–P"}, {"frequency_cm-1": 458, "symmetry": "Au (∥ b)", "relative_intensity": 2, "raman_active": false, "kinetic_energy": "P 98%", "motion": "stretches P–P"}, {"frequency_cm-1": 480, "symmetry": "Bg", "relative_intensity": null, "raman_active": true, "kinetic_energy": "P 100%"}, {"frequency_cm-1": 489, "symmetry": "Bg", "relative_intensity": null, "raman_active": true, "kinetic_energy": "P 100%", "motion": "stretches Rh–P"}]}, "structure": {"cell": {"a": 5.766, "b": 5.81, "c": 5.858, "beta": 112.47}, "sites": [["Rh", "4e", 0.2278, 0.0016, 0.2105], ["P", "4e", 0.1656, 0.1226, 0.813], ["P", "4e", 0.3398, 0.6198, 0.1335]], "relaxed_in": "r²SCAN", "starting_structure": "a calculated one from the Materials Project"}, "ground_state": {"method": "r²SCAN", "program": "dft", "energy_above_hull_meV_per_atom": 0, "magnetic_order": "none"}, "notes_on_the_results": {"notes": ["The Born charges, as means over directions and each element's atoms, are −4.58 for Rh and 2.29 for P.", "The remaining notes are on the crystal's structure and ground state.", "In r²SCAN, a gap as narrow as this crystal's is often half the real one, or less."]}, "run_times": {"this_property": ["r²SCAN DFPT Γ-point phonons, permittivity and Born charges with their ground state (12 atoms, 128 k-points, 520-point k-mesh for the density and further k-points of its own for the field's response): 2.2 min on 16 vCPUs (AMD EPYC)."]}}